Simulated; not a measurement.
{"formula": "CuCrHfS4", "space_group": "P2", "property": "magnetic ordering temperature, exchange couplings and magnons", "method": {"name": "r²SCAN fit to collinear orders' energies, with a classical Monte Carlo", "program": "The DFT code and UppASD 6.0.2", "known_error": "On insulators in our tests, it came within a quarter of the measured ordering temperature for 8 of 17, and was mostly too high."}, "notes": ["The couplings are from the energies of collinear orders, with the relaxed crystal held. 19 runs were made, in cells of up to 28 atoms. The k-meshes have 36 to 72 points.", "The magnons are from linear spin-wave theory without anisotropy.", "The Curie–Weiss temperature is much rougher than an ordering temperature, and can have the wrong sign where couplings compete.", "A coupling's neighbours are the number of such pairs that an atom of its first site has, on average.", "With the same couplings, quantum spins S would have mean-field and Curie–Weiss temperatures (S + 1)/S times as large as these classical ones.", "For Cr, Mn, Fe and Ni, r²SCAN's couplings are about 1.2 to 2.2 times too strong (judging by Alaei et al., arXiv:2504.15764). Classical spins order too low, which partly hides that in the temperature.", "An element's sites are numbered as they come in the structure.", "The values leave out spin–orbit coupling.", "The remaining notes are on the crystal's structure and ground state.", "r²SCAN can choose the wrong magnetic order, or give one to a crystal that really has none."], "caution": "The crystal's structure or ground state is in some doubt; see the notes after the results.", "values": {"neel_temperature_K": 46, "mean_field_temperature_K": 88, "curie_weiss_temperature_K": 64, "model_keeps_the_order": true, "magnon_bandwidth_meV": 23, "fastest_magnon_speed_km_per_s": 3.0, "slowest_magnon_speed_km_per_s": 0.92, "mean_spins_with_what_they_induce_μB": {"Cr1": 3.0, "Cr2": 3.0}, "chief_couplings": [{"pair": "Cr1–Cr2", "distance_Å": 3.55, "neighbours": 2, "spins": "parallel", "J_meV": 7.55}, {"pair": "Cr2–Cr2", "distance_Å": 5.97, "neighbours": 2, "spins": "parallel", "J_meV": 0.77}, {"pair": "Cr2–Cr2", "distance_Å": 6.09, "neighbours": 2, "spins": "parallel", "J_meV": 3.07}, {"pair": "Cr2–Cr2", "distance_Å": 7.19, "neighbours": 2, "spins": "opposed", "J_meV": -0.99}, {"pair": "Cr1–Cr1", "distance_Å": 6.09, "neighbours": 2, "spins": "parallel", "J_meV": 0.65}, {"pair": "Cr1–Cr1", "distance_Å": 7.19, "neighbours": 2, "spins": "opposed", "J_meV": -2.14}]}, "structure": {"cell": {"a": 5.972, "b": 7.187, "c": 6.088, "beta": 97.27}, "sites": [["Cu", "1a", 0, 0, 0], ["Cu", "1a", 0, 0.4552, 0], ["Cr", "1c", 0.5, 0.0708, 0], ["Cr", "1d", 0.5, 0.3263, 0.5], ["Hf", "1c", 0.5, 0.5593, 0], ["Hf", "1d", 0.5, 0.8334, 0.5], ["S", "2e", 0.2572, 0.5654, 0.311], ["S", "2e", 0.2571, 0.828, 0.8135], ["S", "2e", 0.264, 0.3089, 0.7999], ["S", "2e", 0.2699, 0.0829, 0.2981]], "relaxed_in": "r²SCAN", "starting_structure": "a calculated one from the Alexandria database"}, "ground_state": {"method": "r²SCAN", "program": "dft", "energy_above_hull_meV_per_atom": 81, "magnetic_order": "antiferromagnetic"}, "notes_on_the_results": {"notes": ["They are fitted to E = −Σ J e·e over pairs of unit vectors, so a positive J favours parallel spins. There are 9 couplings, out to 7.2 Å, which take in those of longer bonds. Of the couplings, 3 are too small to tell from none, and taken as none. The fit misses the energies by 0.19 meV per spin, where those energies span 19 meV per spin.", "All of one atom's couplings add up to: Cr1 +20.7, Cr2 +24.7 meV. In such a sum each counts as positive where it favours this order. In the model, parallel spins lie 3.1 meV per spin above this order, with the structure held.", "In the model this order is stable against every small turn, so no spiral, canting or other order lies lower.", "The remaining notes are on the crystal's structure and ground state.", "The crystal lies 81 meV per atom above another structure of this formula, one from the Materials Project in space group Imma.", "Without a U, the gap in r²SCAN of a compound with moments on an open d shell can be several times too narrow."]}, "run_times": {"this_property": ["r²SCAN single point, 17 runs (28 atoms, spin-polarised): from 27 s (36 k-points) to 1.9 min (48 k-points) on 16 vCPUs (Intel Xeon), summing to 14 min.", "r²SCAN single point, 2 runs (14 atoms, 72 k-points, spin-polarised): 39 to 40 s each on 4 vCPUs (Intel Xeon).", "UppASD, classical Heisenberg Monte Carlo temperature scan with the model's ground state and spin waves (4 spins and 14 couplings per cell, supercells of some thousands of spins): 23 s on 16 vCPUs (AMD EPYC).", "Together these used 3.9 vCPU-hours."]}}